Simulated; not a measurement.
{"formula": "MnAg2Au9", "space_group": "P4/mmm", "property": "Mössbauer parameters", "of": {"nucleus": "197Au"}, "method": {"name": "r²SCAN", "program": "dft", "known_error": "Those of linear gold(I) were 11 to 38% too small, and those of square-planar gold(III) up to 1.9 mm/s off, most of all where the measured one is near zero. These runs use the DFT code's usual PAW data, as the ground state did."}, "notes": ["The hyperfine field rests on the calculated magnetic order, leaves out its orbital and dipolar parts, which can be as large, and isn't given as a value. It has hardly been tested at this nucleus, and may be several times off.", "Spin–orbit coupling is left out, which can move the gradients at and beside Au. In our tests it moved some heavy elements' by next to nothing, and Bi's in Bi₂Se₃ by over half.", "The gradients are those of the magnetic state, whose order, uneven filling of the orbitals or slight distortion can give a site a gradient or an asymmetry that the structure's symmetry forbids.", "A range runs over a site's atoms, which the magnetic state makes differ.", "The remaining notes are on the crystal's structure and ground state.", "r²SCAN can give a metal moments that are too large, or that the real one lacks, and can choose the wrong order."], "caution": "Some of these results are doubtful; see the notes after them.", "values": {"sites": {"Au1": {"isomer_shift_mm_per_s": null, "quadrupole_splitting_mm_per_s": -0.69, "Vzz_1e21_V_per_m2": -6.52, "asymmetry": 0.06, "Vzz_axis": "along c", "contact_hyperfine_field_T": null}, "Au2": {"isomer_shift_mm_per_s": null, "quadrupole_splitting_mm_per_s": {"from": -0.45, "to": -0.43}, "Vzz_1e21_V_per_m2": {"from": -4.29, "to": -4.02}, "asymmetry": {"from": 0.01, "to": 0.12}, "Vzz_axis": "at right angles to c", "contact_hyperfine_field_T": null}, "Au3": {"isomer_shift_mm_per_s": null, "quadrupole_splitting_mm_per_s": -0.36, "Vzz_1e21_V_per_m2": -3.33, "asymmetry": 0.2, "Vzz_axis": "along c", "contact_hyperfine_field_T": null}, "Au4": {"isomer_shift_mm_per_s": null, "quadrupole_splitting_mm_per_s": {"from": -0.62, "to": -0.6}, "Vzz_1e21_V_per_m2": {"from": -5.82, "to": -5.62}, "asymmetry": {"from": 0.21, "to": 0.28}, "Vzz_axis": "at right angles to c", "contact_hyperfine_field_T": null}}}, "structure": {"cell": {"a": 4.121, "c": 12.221}, "sites": [["Mn", "1a", 0, 0, 0], ["Ag", "2g", 0, 0, 0.3327], ["Au", "1c", 0.5, 0.5, 0], ["Au", "2e", 0, 0.5, 0.5], ["Au", "2h", 0.5, 0.5, 0.332], ["Au", "4i", 0, 0.5, 0.1628]], "relaxed_in": "r²SCAN", "starting_structure": "a calculated one from the Alexandria database"}, "ground_state": {"method": "r²SCAN", "program": "dft", "energy_above_hull_meV_per_atom": 9, "magnetic_order": "antiferromagnetic"}, "notes_on_the_results": {"notes": ["The parameters are for atoms at rest. Velocities are for the γ ray of 77.3 keV. The splitting has the sign of eQVzz, for the ground level's tabulated quadrupole moment Q of +547 mb (Stone, IAEA, INDC(NDS)-0833, 2021). A site's number counts its element's sites in the structure's order.", "At Au1 the isomer shift comes out as +0.82 mm/s.", "At Au1, a coarser mesh of k-points changes the quadrupole splitting by 0.06 mm/s.", "At Au1 the calculation gives a contact hyperfine field of zero.", "At Au2 the isomer shift comes out as −0.17 mm/s.", "At Au2, a coarser mesh of k-points changes the quadrupole splitting by 0.06 mm/s.", "At Au2 the calculation gives a contact hyperfine field of zero.", "At Au3 the isomer shift comes out as −0.11 mm/s.", "At Au3, a coarser mesh of k-points changes the quadrupole splitting by 0.06 mm/s.", "At Au3 the calculation gives a contact hyperfine field of zero.", "At Au4 the isomer shift comes out as +0.55 to +0.58 mm/s.", "At Au4 the calculation gives a contact hyperfine field of size 0.0 to 53.9 T.", "By Löwdin's projections in the DFT code, Au1's d orbitals hold 9.74 electrons, and dxy + dx²−y² − (dxz + dyz)/2 − dz² is 0.00, with z along the axis of Vzz; Au2's d orbitals hold 9.79 electrons, and dxy + dx²−y² − (dxz + dyz)/2 − dz² is +0.01, with z along the axis of Vzz; Au4's d orbitals hold 9.76 electrons, and dxy + dx²−y² − (dxz + dyz)/2 − dz² is 0.00, with z along the axis of Vzz. These counts move charge from anions to cations, so they compare only between sites with like neighbours, and to about 0.03 electron. A positive imbalance makes Vzz more positive, but uneven p orbitals, which aren't counted, often outweigh it.", "The isomer shift is against a source in Pt, from the density at the nucleus by a straight line that is fitted to the measured shifts of 12 sites. It misses those by nearly a fifth of their range, so the shift isn't given as a value.", "The remaining notes are on the crystal's structure and ground state.", "In its magnetic order, a distortion strains the crystal by up to 0.3%, which is averaged out in the structure that is given."]}, "run_times": {"this_property": ["r²SCAN single point with electric field gradients (24 atoms, 480 k-points, spin-polarised): 2.6 min on 16 vCPUs (Intel Xeon).", "r²SCAN single point with electric field gradients on a coarser k-mesh as a check (24 atoms, 240 k-points, spin-polarised): 94 s on 16 vCPUs (Intel Xeon).", "r²SCAN single point (24 atoms, 240 k-points, spin-polarised): 72 s on 16 vCPUs (AMD EPYC).", "Together these used 86 vCPU-minutes."]}}